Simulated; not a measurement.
{"formula": "Pu3Br7F", "space_group": "Cm", "property": "orbital make-up of the electronic states", "method": {"name": "r²SCAN+rVV10, with Löwdin's projections of the states", "program": "our DFT code", "known_error": "In our tests on 61 crystals, our DFT code and VASP agreed within 0.05 eV on a centre and 1 point on a share nine times in ten, but another choice of orbitals often changes a share by 10 to 60% of itself, and typically moves a centre by 0.1 eV, or by 0.3 for an early metal's d and 0.7 for a metal's p."}, "notes": ["Our DFT code projects the states on free atoms' orbitals, made orthogonal by Löwdin's method, and our own script averages over energy, so counts and shares are approximate.", "A shell's centre is the mean energy of the middle 80% of its filled states, over all its element's atoms, and its marks are the means around their 10% and 90% points. Its count includes its share of the bonds, so a formally empty shell has one too.", "What a shell has below the lowest energy that is counted, as in the 2s bands of N, O and F, is left out, so its count can be short.", "Energies are from the Fermi level, and states are counted down to −12 eV. A shell may have gaps between its marks, so its centre is a mean and needn't be a level. Weight in a distant band can pull a mark far out, and the centre too.", "In reality the 5f states of Pu are much changed by spin–orbit coupling and by correlation, which are left out, so their figures are only a rough guide.", "Densities of states are of both spins, and are converged to about 5%, except beside narrow peaks and in dips. Those at the Fermi level are averaged over about 0.1 eV, so beside a steep edge they take in its tail.", "The rest of the states lies in shells that aren't named, such as most elements' outer s, or in no orbital, as between the atoms. Most metals' empty p shells aren't projected on, so their neighbours' counts and shares take in part of that weight.", "The d shell of Pu is wide enough to take in part of the neighbours' states, so its weight in the filled states and at the Fermi level can be too high.", "These states are calculated without spin–orbit coupling, which would split Br 4p.", "The remaining notes are on the crystal's structure and ground state.", "A partly filled 5f shell has several states in r²SCAN, and a calculation can end in one that is up to 0.1 eV per atom above the lowest, with another gap and another ranking of the magnetic orders. In our tests, r²SCAN's volumes for metals with moments on plutonium ran from 6% too small to 10% too large.", "The ground state's moments on plutonium are the spins alone, without the orbital moments that spin–orbit coupling brings. The real moments on plutonium, and their order, may be quite different, and in many such metals they vanish.", "Without a U, r²SCAN+rVV10 can turn an insulating oxide or halide with moments into a metal.", "r²SCAN+rVV10 can give a metal moments that are too large, or that the real one lacks, and can choose the wrong order."], "caution": "The crystal's structure or ground state is in some doubt; see the notes after the results.", "values": {"filled_shells": {"Pu 6d": {"electrons_per_atom": 1.2, "centre_eV": -4.65, "lower_mark_eV": -6.8, "upper_mark_eV": -3.5}, "Pu 5f": {"electrons_per_atom": 5.5, "centre_eV": -1.11, "lower_mark_eV": -2.3, "upper_mark_eV": -0.5}, "Br 4p": {"electrons_per_atom": 5.3, "centre_eV": -4.16, "lower_mark_eV": -5.2, "upper_mark_eV": -3.2}, "F 2p": {"electrons_per_atom": 5.5, "centre_eV": -7.86, "lower_mark_eV": -8.1, "upper_mark_eV": -7.3}}, "states_at_the_fermi_level_per_eV_per_atom": 0.72, "mean_states_per_eV_per_atom_in_ranges_from_the_fermi_level": {"−1.5 to 0 eV": 0.83, "−0.3 to 0 eV": 0.3, "0 to 0.3 eV": 0.82, "0 to 1.5 eV": 0.38}, "shares_at_the_fermi_level_percent": {"Pu 5f": 94, "Br 4p": 3, "Pu 6d": 2, "the rest": 1}, "states_at_the_fermi_level_per_eV_per_atom_of_its_element": {"Pu 6d": 0.052, "Pu 5f": 2.49, "Br 4p": 0.036, "F 2p": 0.019}}, "structure": {"cell": {"a": 12.538, "b": 8.308, "c": 9.51, "beta": 130.42}, "sites": [["Pu", "2a", 0, 0, 0], ["Pu", "4b", 0.246, 0.2411, 0.4804], ["Br", "2a", 0.2072, 0, 0.6606], ["Br", "2a", 0.7017, 0, 0.6556], ["Br", "2a", 0.7853, 0, 0.3156], ["Br", "4b", 0.0375, 0.2424, 0.8164], ["Br", "4b", 0.4494, 0.2495, 0.1623], ["F", "2a", 0.22, 0, 0.3156]], "relaxed_in": "r²SCAN+rVV10", "starting_structure": "a calculated one from the Alexandria database"}, "ground_state": {"method": "r²SCAN+rVV10", "program": "our DFT code", "energy_above_hull_meV_per_atom": 116, "magnetic_order": "antiferromagnetic", "kind_of_order_is_decided_in_this_method": false}, "notes_on_the_results": {"notes": ["Within 1.5 eV of the Fermi level the density of states, per eV and atom and averaged over about 0.1 eV, is highest (1.84) at −0.70 eV. It stays above half of that from −0.88 to −0.58 eV. Unaveraged, it is under 0.002, as in a gap or a very light band, from about +0.53 to +1.18 eV.", "The remaining notes are on the crystal's structure and ground state.", "The magnetic order is undecided, since the lowest states are too close to rank with confidence.", "The ground state's Fermi level lies less than 0.1 eV above a gap of about 0.4 eV, with 2 electrons between them for every 22 atoms. Spin–orbit coupling, which is left out, splits the 5f bands of plutonium, and DFT can miss strong correlation in them, so the real states at the Fermi level may be quite different."]}, "run_times": {"this_property": ["Our DFT code, r²SCAN+rVV10 single point with density of states (22 atoms, 75 k-points, 486-point k-mesh for the density of states, spin-polarised): 51 min on 16 vCPUs (Intel Xeon)."]}}